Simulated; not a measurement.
{"material": "amorphous Zr₆₄Hf₃₆ oxide", "family": "amorphous high-κ oxides", "design": {"base": "Zr", "second": "Hf", "second_percent": 36, "third": null, "third_percent": 0, "fourth": null, "fourth_percent": 0, "nitrogen": 0}, "nominal_atomic_percent": {"Hf": 12.0, "O": 66.67, "Zr": 21.33}, "method": "One cell of this glass, which learned potentials quenched from the melt and DFT then relaxed. One cell's values scatter about the glass's. Springs kept the hot anions from pairing. So fast a quench leaves more disorder than a real glass has, and the composition may really crystallise or unmix. VASP then calculated the cells in r²SCAN+rVV10 at one k-point, without spin. A cell counts as relaxed if no force is over 0.15 eV/Å. A learned potential proposes how the ions follow a strain or a field, and directions in which it slides are pinned. That can leave one cell's modulus a fifth too high. The moduli are Voigt's averages, an upper bound. Neighbours are counted within 1.32 times the cation's usual distance to its three nearest anions, and their means are over the cations. The mean bond length averages each kind of bond's median. The formation energy is from the elements' crystals and molecules, whose runs had their own cutoff and k-meshes, with no correction. The electrons' responses are plain r²SCAN's. The spectrum is of independent electrons on a finer mesh, with the empty bands raised by HSE06's shift. Tauc's line is fitted where α is 30,000 to 200,000 per cm, and no gap is given where it ends well below the cells' lowest transitions. The index is at 633 nm, from ε∞ in a finite field, with that spectrum's dispersion.", "check_against_measurements": {"summary": "Against measurements on dense films and bulk glasses of oxides and oxynitrides, this method's mean error, and its root-mean-square error in a change, were: density 1% low and 5% (45 cases); Young's modulus 18% low and 21% (29 cases); index 1% high and 3% (34 cases); dielectric constant κ 3% low and 37% (76 cases); Tauc gap 13% low and 23% (31 cases, and 1 with no value). Over amorphous materials of all sorts, they were 1% high and 2% for 50 bond lengths, and 1% high and 13% for 53 coordination numbers. No formation energy or thermal conductivity was compared.", "properties": {"density": {"bar": "met", "least_change_taken_as_resolved": "12%"}, "Young's modulus": {"bar": "missed, with an error in a change of 21% (23% among films), against a bar of 11% and 64% for predicting no change", "least_change_taken_as_resolved": "26%"}, "refractive index": {"bar": "missed, with an error in a change of 4.1% among films, against a bar of 3.5% and 19% for predicting no change", "least_change_taken_as_resolved": "7%"}, "dielectric constant κ": {"bar": "missed, with an error in a change of 37% (45% among films), against a bar of 15% and 90% for predicting no change", "least_change_taken_as_resolved": "57%"}, "Tauc gap": {"bar": "missed, with an error in a change of 23%, against a bar of 9% and 39% for predicting no change", "least_change_taken_as_resolved": "26%"}, "mean bond length": {"bar": "missed, with an error in a change of 2.7% among films, against a bar of 2% and 22% for predicting no change", "least_change_taken_as_resolved": "4%"}, "mean coordination number": {"bar": "missed, with an error in a change of 13% (15% among films), against a bar of 10% and 69% for predicting no change", "least_change_taken_as_resolved": "17%"}}}, "known_limit": "In the comparison with measurements, five of nine films with much La or Zr had a calculated κ of 1.6 to 1.8 times the measured one, though two of LaLuO₃ had a third too little. So a rise in κ that comes from adding either may not be real.", "atoms_in_the_cell": {"Hf": 12, "O": 66, "Zr": 21}, "density_g_per_cm3": 7.167, "youngs_modulus_gpa": 163.376, "mean_coordination": 6.697, "mean_bond_length_angstrom": 2.14, "formation_energy_ev_per_atom": -3.686, "static_dielectric_constant": 23.838, "refractive_index": 2.198, "tauc_gap_ev": 4.882, "bulk_modulus_gpa": 154.086, "shear_modulus_gpa": 61.731, "electronic_dielectric_constant": 4.669, "hse06_gap_between_levels_at_gamma_ev": 4.623, "failures": [], "structure_from_the_learned_potential": {"cubic_cell_side_angstrom": 10.614, "positions_angstrom": {"Hf": [[9.396, 5.357, 4.783], [1.69, 5.881, 6.643], [6.807, 3.382, 6.115], [9.209, 9.971, 9.119], [5.034, 8.31, 1.377], [4.397, 0.16, 9.924], [4.344, 1.599, 5.128], [6.642, 3.169, 2.864], [4.0, 7.629, 8.779], [9.282, 4.355, 1.055], [3.681, 1.6, 1.95], [6.86, 6.646, 7.666]], "O": [[8.787, 6.925, 3.403], [3.771, 7.06, 0.225], [0.179, 9.883, 6.023], [5.354, 9.013, 10.079], [3.132, 4.577, 10.603], [7.008, 7.702, 1.558], [8.898, 8.323, 10.254], [8.53, 0.238, 7.486], [5.632, 6.368, 9.332], [4.741, 3.651, 2.062], [8.816, 3.965, 6.179], [5.36, 6.41, 4.737], [0.151, 1.232, 3.027], [1.726, 8.023, 1.765], [7.732, 8.561, 7.797], [0.579, 10.419, 9.158], [1.294, 7.617, 9.94], [5.477, 8.717, 3.421], [7.68, 9.43, 5.268], [7.526, 2.751, 7.94], [6.574, 1.34, 5.642], [0.252, 2.674, 8.535], [8.441, 3.774, 9.942], [5.363, 3.469, 4.583], [5.856, 0.67, 8.634], [2.471, 4.019, 6.835], [7.054, 4.977, 1.673], [5.898, 4.904, 7.079], [10.562, 8.967, 3.513], [9.875, 4.183, 3.024], [2.889, 6.432, 4.95], [0.13, 7.039, 5.42], [0.669, 4.673, 5.105], [2.961, 3.326, 4.366], [2.431, 0.964, 0.302], [2.862, 0.879, 3.708], [7.963, 1.632, 3.47], [5.528, 3.686, 9.75], [0.763, 1.931, 5.336], [7.456, 4.591, 4.173], [8.328, 0.662, 10.337], [2.921, 2.447, 8.897], [10.289, 8.31, 7.934], [2.979, 9.471, 9.154], [4.964, 10.184, 5.524], [3.227, 5.864, 8.168], [8.006, 9.986, 2.328], [10.334, 2.559, 0.78], [8.403, 5.878, 8.661], [2.526, 8.925, 4.399], [5.268, 1.447, 0.537], [4.829, 6.298, 2.273], [2.125, 2.929, 1.857], [5.261, 8.064, 7.154], [7.757, 2.605, 1.258], [0.493, 4.814, 10.455], [2.581, 7.917, 7.053], [2.525, 0.478, 6.65], [4.683, 2.574, 6.86], [9.806, 6.426, 0.991], [5.333, 1.319, 3.241], [8.155, 6.64, 5.989], [0.167, 5.519, 7.879], [10.376, 9.945, 1.017], [3.768, 9.921, 1.313], [2.037, 5.601, 2.7]], "Zr": [[7.003, 2.203, 9.859], [1.006, 3.143, 3.669], [1.625, 9.562, 0.35], [5.115, 5.176, 0.458], [9.24, 8.428, 6.128], [1.645, 2.268, 7.153], [1.5, 9.521, 7.547], [10.048, 6.811, 9.462], [1.374, 7.453, 3.717], [6.796, 10.567, 3.873], [1.074, 0.0, 4.351], [4.337, 8.186, 5.199], [1.562, 2.928, 10.463], [1.918, 6.136, 0.724], [6.799, 6.487, 3.242], [4.195, 4.019, 8.179], [9.155, 1.079, 1.748], [6.673, 10.277, 7.043], [3.935, 4.978, 3.813], [9.083, 8.309, 1.759], [9.306, 3.944, 8.157]]}}, "structure_relaxed_by_dft": {"cubic_cell_side_angstrom": 10.582, "positions_angstrom": {"Hf": [[9.367, 5.334, 4.782], [1.692, 5.87, 6.615], [6.792, 3.354, 6.1], [9.176, 9.936, 9.064], [5.026, 8.29, 1.372], [4.361, 0.19, 9.88], [4.313, 1.576, 5.131], [6.634, 3.16, 2.864], [3.992, 7.617, 8.776], [9.236, 4.364, 1.059], [3.672, 1.605, 1.953], [6.839, 6.627, 7.64]], "O": [[8.782, 6.907, 3.398], [3.77, 7.023, 0.243], [0.178, 9.859, 6.004], [5.328, 8.99, 10.042], [3.112, 4.549, 10.539], [6.994, 7.672, 1.544], [8.898, 8.302, 10.229], [8.507, 0.204, 7.41], [5.617, 6.345, 9.308], [4.72, 3.648, 2.062], [8.798, 3.939, 6.162], [5.338, 6.391, 4.772], [0.144, 1.237, 3.021], [1.708, 7.995, 1.748], [7.723, 8.528, 7.795], [0.581, 10.408, 9.111], [1.327, 7.59, 9.876], [5.473, 8.674, 3.413], [7.626, 9.367, 5.241], [7.509, 2.729, 7.915], [6.529, 1.318, 5.631], [0.257, 2.67, 8.519], [8.402, 3.764, 9.919], [5.351, 3.454, 4.575], [5.831, 0.667, 8.598], [2.459, 4.007, 6.829], [7.061, 4.963, 1.68], [5.886, 4.876, 7.075], [10.512, 8.94, 3.501], [9.822, 4.175, 3.022], [2.868, 6.4, 4.921], [0.131, 7.022, 5.414], [0.682, 4.665, 5.081], [2.957, 3.284, 4.36], [2.421, 0.969, 0.307], [2.843, 0.865, 3.678], [7.941, 1.648, 3.485], [5.52, 3.679, 9.73], [0.752, 1.931, 5.322], [7.416, 4.592, 4.182], [8.316, 0.661, 10.291], [2.935, 2.386, 8.865], [10.275, 8.294, 7.907], [2.969, 9.455, 9.11], [4.939, 10.135, 5.503], [3.222, 5.859, 8.134], [7.969, 9.964, 2.316], [10.295, 2.574, 0.785], [8.38, 5.866, 8.638], [2.504, 8.886, 4.372], [5.254, 1.444, 0.537], [4.836, 6.277, 2.296], [2.11, 2.925, 1.842], [5.263, 8.07, 7.156], [7.716, 2.581, 1.249], [0.471, 4.805, 10.384], [2.615, 7.911, 6.999], [2.54, 0.476, 6.573], [4.661, 2.567, 6.843], [9.825, 6.413, 0.995], [5.312, 1.321, 3.233], [8.115, 6.628, 5.96], [0.161, 5.507, 7.831], [10.357, 9.94, 1.025], [3.749, 9.894, 1.307], [2.02, 5.561, 2.68]], "Zr": [[6.974, 2.184, 9.838], [0.995, 3.134, 3.643], [1.619, 9.548, 0.351], [5.107, 5.154, 0.468], [9.208, 8.427, 6.103], [1.637, 2.254, 7.126], [1.503, 9.494, 7.516], [10.034, 6.791, 9.415], [1.348, 7.412, 3.692], [6.767, 10.541, 3.866], [1.072, 0.001, 4.334], [4.291, 8.146, 5.212], [1.552, 2.92, 10.415], [1.89, 6.114, 0.714], [6.782, 6.507, 3.275], [4.183, 4.013, 8.161], [9.131, 1.082, 1.737], [6.613, 10.204, 7.019], [3.937, 4.942, 3.81], [9.057, 8.289, 1.758], [9.271, 3.932, 8.142]]}}, "run_times": ["melt and quench on the learned potential PET-MAD-S 1.6 (with VASP's single points, to correct its pressure), 6 runs (99 to 102 atoms): 7,569 to 9,077 s each on 4 vCPUs (AMD EPYC).", "r²SCAN+rVV10 relaxation in VASP, 6 runs (99 to 102 atoms): 286 to 651 s each on 16 vCPUs (AMD EPYC, Intel Xeon).", "r²SCAN response to a field in VASP, 4 runs (99 to 102 atoms): 992 to 2,380 s each on 16 vCPUs (AMD EPYC, Intel Xeon).", "r²SCAN+rVV10 force constants in VASP, 4 runs (99 to 102 atoms): 413 to 962 s each on 16 vCPUs (AMD EPYC, Intel Xeon).", "r²SCAN+rVV10 elastic constants in VASP, 5 runs (99 to 102 atoms): 811 to 1,618 s each on 16 vCPUs (AMD EPYC, Intel Xeon).", "HSE06 levels in VASP, 4 runs (99 to 102 atoms): 252 to 355 s each on 16 vCPUs (AMD EPYC).", "r²SCAN optical spectrum in VASP, 4 runs (99 to 102 atoms): 704 to 1,139 s each on 16 vCPUs (AMD EPYC, Intel Xeon).", "r²SCAN+rVV10 elastic constants in VASP, with no result: 866 s on 16 vCPUs (Intel Xeon)."]}